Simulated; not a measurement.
{"formula": "Sb0.75Bi1.25Se3", "space_group": "Pnma", "property": "random alloy", "of": {"alloy": "(Sb1-xBix)2Se3", "x": 0.625}, "method": {"name": "r²SCAN+rVV10 on a special quasirandom cell of 80 atoms, at 0 K and without the entropy of mixing; the gap is HSE06's without spin–orbit coupling, self-consistent on one k-point, plus what a dense mesh adds in the end members, and with degenerate band edges averaged", "program": "The DFT code, and icet 4.0 for the arrangement", "known_error": "In our tests on 56 compounds of Tl, Pb or Bi, HSE06 without spin–orbit coupling missed the measured gap by 0.5 eV on average, and was usually too wide; in 15 alloys, mostly of tetrahedral semiconductors, its bowing was 0.2 eV off on average."}, "notes": ["A point with no name holds a band edge of an end member, and in the alloy may lie on a valley's slope.", "Sb is spread evenly over 2 kinds of site, though real atoms may prefer one.", "The formation energy is relative to rhombohedral Sb, rhombohedral Bi and trigonal Se.", "Coordinates of k are in the reciprocal axes of the conventional cell."], "caution": "Some of these results are doubtful; see the notes after them.", "values": {"band_gap_eV": 1.47, "band_gap_with_spin_orbit_eV": null, "gap_type": null, "valence_top_at": "near k = (0, 0, 0.18)", "conduction_bottom_at": "near k = (0, 0, 0.18)", "gaps_to_the_conduction_edge_at_other_points_eV": {"near k = (0, 0.14, 0)": 1.57, "near k = (0.27, 0.29, 0)": 1.59, "zone-boundary point k = (0.5, 0, 0)": 1.8}, "bowing_at_this_x_eV": 0.15, "end_members_gaps_in_this_structure_eV": {"Sb2Se3": 1.45, "Bi2Se3": 1.54}, "mixing_energy_meV_per_atom": 0.2, "interaction_parameter_eV_per_shared_site": 0.002, "formation_energy_eV_per_atom": -0.375, "density_g_per_cm3": 6.93, "volume_Å3_per_atom": 28.25, "volume_above_vegards_law_percent": 0.2}, "structure": {"cell": {"a": 11.996, "b": 4.075, "c": 11.559}, "sites": [[{"Sb": 0.375, "Bi": 0.625}, "4c", 0.0206, 0.25, 0.1704], [{"Sb": 0.375, "Bi": 0.625}, "4c", 0.349, 0.25, 0.9605], ["Se", "4c", 0.0533, 0.25, 0.6322], ["Se", "4c", 0.2138, 0.25, 0.3034], ["Se", "4c", 0.3737, 0.25, 0.5528]], "relaxed_in": "r²SCAN+rVV10", "starting_structure": "one between the relaxed Sb2Se3 and Bi2Se3, both begun in the structure of Sb2Se3, which is a measured one from the Crystallography Open Database"}, "ground_state": {"method": "r²SCAN+rVV10", "program": "dft", "energy_above_hull_meV_per_atom": 7}, "notes_on_the_results": {"notes": ["The direct and indirect gaps are too close to tell which is the smaller.", "The gap with spin–orbit coupling has no value, since the coupling may have inverted r²SCAN+rVV10's bands, whose gap is 1.19 eV without it. Taken as it stands, the coupling's change of −0.39 eV would give 1.08 eV.", "Among measured and predicted phases the hull is of Bi2Se3 (R-3m) and another form of Sb2Se3 (Pnma), and lies 7 meV per atom below the end members in this structure, from which the mixing energy is taken.", "The structure is the supercell's average, in Sb2Se3's symmetry, and the atoms lie up to 0.14 Å from its sites. A learned potential took the relaxation's first steps, and DFT finished it."]}, "run_times": {"this_property": ["r²SCAN+rVV10 single point, 2 runs (20 atoms): 16 s (12 k-points) and 2.4 min (20 k-points, spin-polarised) on 4 vCPUs.", "r²SCAN+rVV10 relaxation (20 atoms, 20 k-points, 9 steps): 46 s on 16 vCPUs (Intel Xeon).", "r²SCAN+rVV10 relaxation (20 atoms, 84 k-points, 6 steps): 5 s on one H100 GPU.", "r²SCAN+rVV10 single point with band energies, 3 runs (20 atoms, 20 k-points): from 31 s (bands at 41 k-points) to 59 s (bands at 37 k-points) on 4 vCPUs, summing to 2.2 min.", "r²SCAN+rVV10+SOC single point with band energies (20 atoms, 12 k-points, bands at 15 k-points): 2.5 min on 4 vCPUs (Intel Xeon Platinum 8375C).", "The learned potential PET-MAD, first guess at the structure, which DFT may not use (20 atoms): 19 s on 4 vCPUs (AMD EPYC).", "r²SCAN+rVV10 single point, 3 runs (20 atoms): from 22 s (32 k-points) to 36 s (20 k-points, spin-polarised) on 4 vCPUs (AMD EPYC), summing to 82 s.", "r²SCAN+rVV10 relaxation, 3 runs: from 15 s (20 atoms, 84 k-points, 2 steps) to 2.9 min (80 atoms, 2×2×2 k-mesh, 8 steps) on 16 vCPUs (AMD EPYC), summing to 3.6 min.", "r²SCAN+rVV10 single point with band energies, 5 runs: from 17 s (20 atoms, 20 k-points, bands at 22 k-points) to 51 s (80 atoms, 1 k-point, bands at 5 k-points) on 16 vCPUs (AMD EPYC), summing to 2.3 min.", "r²SCAN+rVV10 single point with band energies, 2 runs (20 atoms, 4 k-points, bands at 6 k-points): 18 to 20 s each on 4 vCPUs (AMD EPYC).", "The learned potential PET-MAD, relaxations of the shaken end members, with the choice of their supercell (80 atoms): 34 s on 4 vCPUs (Intel Xeon).", "HSE06 single point with band energies, 2 runs (20 atoms, 32 k-points, bands at 6 k-points): 35 to 50 s each on 32 vCPUs (AMD EPYC).", "HSE06 single point with band energies, 2 runs (20 atoms, 4 k-points, bands at 6 k-points): 80 to 95 s each on 16 vCPUs (AMD EPYC).", "icet and the learned potential PET-MAD, search for a special quasirandom structure, and its relaxation to start DFT from (80 atoms): 1.8 min on 4 vCPUs (AMD EPYC).", "r²SCAN+rVV10+SOC single point with band energies, 3 runs: from 16 s (20 atoms, 4 k-points, bands at 6 k-points) to 2.2 min (80 atoms, 1 k-point, bands at 1 k-point) on 16 vCPUs (AMD EPYC), summing to 2.8 min.", "HSE06 single point with unfolded bands (80 atoms, 1 k-point, bands at 4 k-points): 39 min on 32 vCPUs (AMD EPYC).", "Together these used 26 vCPU-hours and 5 s of an H100.", "Of these, the runs added for a random alloy's supercell (methods run: r²SCAN+rVV10, a learned potential, HSE06, r²SCAN+rVV10+SOC) used 25 vCPU-hours and 5 s of an H100.", "A calculation may also rest on runs that weren't added for it.", "Its runs, timed or not, include those on its pure end members."]}}